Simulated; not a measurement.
{"formula": "Hf5Ru4Au", "space_group": "P4/mmm", "property": "Bader charges", "method": {"name": "r²SCAN, with Bader's analysis of the density", "program": "our DFT code", "known_error": "In our tests on over 100 crystals, our DFT code's and VASP's mean charges of an element differed by 0.01 e in the median, and by about 0.3 e at most, in perchlorates, where our DFT code's match a calculation with all the electrons."}, "notes": ["Sites are numbered by element in the order of the structure's list, and are given only where an element's atoms differ by 0.05 e or more.", "A Bader charge is not an oxidation state: in a salt it's usually smaller, and in an alloy it also counts how the atoms share the space.", "Our own script averages the atoms' charges, and gives any maximum of the density on a bond between two like atoms of a non-metal or metalloid to those atoms.", "Electrons between the atoms, as in an electride, count as an atom's unless the density has a maximum there.", "The values leave out spin–orbit coupling."], "values": {"mean_charges_e": {"Hf": 1.58, "Ru": -1.61, "Au": -1.46}, "charges_of_unlike_sites_e": {"Ru1": -1.59, "Ru2": -1.64}, "mean_basin_volumes_Å3": {"Hf": 13.2, "Ru": 21.1, "Au": 23.8}}, "structure": {"cell": {"a": 3.219, "c": 16.79}, "sites": [["Hf", "1a", 0, 0, 0], ["Hf", "2g", 0, 0, 0.1931], ["Hf", "2g", 0, 0, 0.3876], ["Ru", "2h", 0.5, 0.5, 0.0966], ["Ru", "2h", 0.5, 0.5, 0.2908], ["Au", "1d", 0.5, 0.5, 0.5]], "relaxed_in": "r²SCAN", "starting_structure": "a calculated one from the Alexandria database"}, "ground_state": {"method": "r²SCAN", "program": "our DFT code", "energy_above_hull_meV_per_atom": 39, "magnetic_order": "none"}, "run_times": {"this_property": ["Our DFT code, r²SCAN single point with Bader charges (10 atoms, 484 k-points): 66 s on 4 vCPUs (Intel Xeon)."]}}